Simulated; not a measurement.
{"formula": "Mg2CoV2O8", "space_group": "Cmce", "property": "dielectric response", "method": {"name": "r²SCAN+U (U = 2.3 eV on Co and 1 eV on V) finite displacements for the vibrations and the Born charges, by forces and Berry phases, and HSE06 perturbation theory for the electronic permittivity, at 0 K, in its magnetic order", "program": "dft", "known_error": "In our tests of this method on magnetic insulators in which HSE06 gave a value, most of them with a U, the electronic permittivity was typically 5% from the measured one (12 crystals, whose mean errors reached 10%), and the static one typically 7% (15, many measured at room temperature, whose mean errors reached 21%)."}, "notes": ["Perturbation theory here doesn't take r²SCAN with spin, so the electronic permittivity is HSE06's, on the same structure.", "The indices and the reflectance, at normal incidence, hold well below the gap and above the vibrations, and the polarisability is by Clausius and Mossotti's relation. A single permittivity is a mean over directions, and the single index and the reflectance follow from the mean electronic permittivity. The principal indices are listed lowest first, and the birefringence is their spread.", "Tensors have x along a and y in the plane of a and b, and a Born tensor is that of the atom at its site's listed position, with a row for each direction of the field. An element's sites are numbered in the structure's order.", "The listed frequencies are harmonic, at Γ and transverse, with each degenerate set given once. Stability away from Γ wasn't calculated.", "The remaining notes are on the crystal's structure and ground state.", "In our tests on oxides, the gap in r²SCAN with a U missed measured ones by 0.5 eV on average, and was about as often too wide as too narrow.", "r²SCAN+U can choose the wrong magnetic order, or give one to a crystal that really has none."], "caution": "The crystal's structure or ground state is in some doubt; see the notes after the results.", "structure": {"cell": {"a": 6.034, "b": 11.435, "c": 8.301}, "sites": [["Mg", "8e", 0.25, 0.1345, 0.25], ["Co", "4a", 0, 0, 0], ["V", "8f", 0, 0.1214, 0.6195], ["O", "8f", 0, 0.0017, 0.247], ["O", "8f", 0, 0.249, 0.7266], ["O", "16g", 0.2288, 0.1177, 0.5004]], "relaxed_in": "r²SCAN+U (U = 2.3 eV on Co and 1 eV on V)", "starting_structure": "a calculated one from the Materials Project"}, "values": {"static_permittivity": 9.26, "electronic_permittivity": 3.87, "ionic_permittivity": 5.39, "refractive_index": 1.97, "principal_refractive_indices": [1.913, 1.975, 2.01], "birefringence": 0.098, "reflectance_below_the_gap": 0.106, "electronic_polarisability_Å3_per_formula_unit": 16.7, "static_permittivity_tensor": [[9.23, 0, 0], [0, 9.31, 0], [0, 0, 9.23]], "electronic_permittivity_tensor": [[4.04, 0, 0], [0, 3.66, 0], [0, 0, 3.9]], "born_charges_e": [{"site": "Mg", "mean": 2.5, "tensor": [[2.05, 0, -0.61], [0, 2.91, 0], [0.04, 0, 2.54]]}, {"site": "Co", "mean": 2.5, "tensor": [[3.26, 0, 0], [0, 1.79, -0.46], [0, -0.84, 2.46]]}, {"site": "V", "mean": 3.68, "tensor": [[3.77, 0, 0], [0, 3.51, 0.14], [0, -0.23, 3.77]]}, {"site": "O1", "mean": -1.99, "tensor": [[-1.14, 0, 0], [0, -2.35, 0.91], [0, 1.4, -2.47]]}, {"site": "O2", "mean": -1.83, "tensor": [[-1.11, 0, 0], [0, -2.95, -0.95], [0, -1.02, -1.43]]}, {"site": "O3", "mean": -1.81, "tensor": [[-2.59, 0.22, 1.22], [0.26, -1.01, 0.04], [1.03, -0.17, -1.82]]}], "infrared_active_frequencies_cm-1": [130, 161, 169, 196, 199, 224, 226, 241, 263, 293, 299, 315, 326, 329, 333, 353, 361, 376, 387, 410, 422, 452, 459, 468, 682, 694, 811, 839, 856, 859, 904], "permittivity_that_each_adds": [0.01, 0.01, 0.0, 0.01, 0.07, 0.08, 0.22, 0.71, 0.23, 0.39, 0.04, 0.0, 0.07, 0.18, 0.27, 0.15, 0.73, 0.53, 0.05, 0.0, 0.06, 0.01, 0.16, 0.0, 0.41, 0.3, 0.43, 0.09, 0.05, 0.08, 0.05], "other_optical_frequencies_cm-1": [141, 145, 148, 159, 177, 190, 210, 213, 215, 224, 230, 257, 261, 270, 277, 280, 304, 309, 332, 333, 346, 354, 358, 374, 377, 404, 416, 426, 427, 450, 453, 464, 472, 482, 496, 679, 740, 788, 799, 825, 831, 863, 870, 874], "highest_polar_longitudinal_frequency_cm-1": 958}, "ground_state": {"method": "r²SCAN+U", "program": "dft", "energy_above_hull_meV_per_atom": 0, "magnetic_order": "ferromagnetic", "kind_of_order_is_decided_in_this_method": false}, "notes_on_the_results": {"notes": ["Of the 5.39 that the ions add to the mean permittivity, 0.73 comes from the vibration at 361 cm⁻¹ (kinetic energy 62% Mg and 27% O), 0.71 from that at 241 cm⁻¹ (41% O, 22% Mg, 20% Co and 17% V) and 0.53 from that at 376 cm⁻¹ (66% O and 25% Mg). The lowest vibration that adds 0.1 or more is at 226 cm⁻¹ (48% Co and 40% O), and adds 0.22. The polar vibrations' mean frequency, weighted by what each adds and taken over inverse squares, is 336 cm⁻¹.", "The lowest optical vibration's kinetic energy is 85% Co and 11% O, and the highest one's 72% O and 28% V.", "The structure's symmetry forbids piezoelectricity.", "For comparison, the crystal was relaxed again and calculated wholly in PBEsol, with a U of 3.32 eV on Co and 2.4 eV on V. Its volume there is 0.3% smaller. Its gap on the k-mesh is then 2.45 eV. That gives a mean electronic permittivity of 4.48 and a static one of 10.1, with the lowest vibration at 128 cm⁻¹. That relaxation, and any run in PBEsol with phonons or Berry phases, count in this record's times, but not in its values.", "The remaining notes are on the crystal's structure and ground state.", "The magnetic order is undecided, since the lowest states are too close to rank with confidence."]}, "run_times": {"this_property": ["r²SCAN+U finite-difference Γ-point phonons with their ground state (26 atoms, 72 k-points, spin-polarised): 13 min on 16 vCPUs (AMD EPYC).", "r²SCAN+U single point with Berry-phase polarisation, 22 runs (26 atoms, 100 k-points, spin-polarised): 51 s to 6.4 min each on 4 vCPUs, summing to 73 min.", "r²SCAN+U single point with Berry-phase polarisation, 2 runs (26 atoms, 100 k-points, spin-polarised): 54 s to 2.0 min each on 16 vCPUs.", "HSE06 single point (26 atoms, 3×3×3 k-mesh, spin-polarised): 3.1 min on 16 vCPUs (AMD EPYC 9R45).", "HSE06 DFPT permittivity and Born charges with their ground state (26 atoms, 3×3×3 k-mesh, further k-points of its own for the field's response, spin-polarised): 5.2 min on 32 vCPUs (AMD EPYC).", "PBEsol+U single point, 3 runs (26 atoms, spin-polarised): from 21 s to 43 s (both of those: 45 k-points) on 4 vCPUs, summing to 93 s.", "PBEsol+U search for the lowest filling of the orbitals (26 atoms, 12 k-points, spin-polarised, light settings): 68 s on 4 vCPUs (Intel Xeon 6975P-C).", "PBEsol+U relaxation (26 atoms, 45 k-points, spin-polarised, 6 steps): 75 s on 4 vCPUs (Intel Xeon Platinum 8375C).", "PBEsol+U single point with band energies, 2 runs (26 atoms, 144 k-points, spin-polarised): 51 s (bands at 47 k-points) and 63 s (bands at 17 k-points) on 4 vCPUs (Intel Xeon 6975P-C).", "PBEsol+U DFPT Γ-point phonons, permittivity and Born charges with their ground state (26 atoms, 72 k-points, 288-point k-mesh for the field's response in a reduced basis, spin-polarised): 34 min on 16 vCPUs (AMD EPYC).", "Together these used 22 vCPU-hours."]}}